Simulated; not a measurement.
{"formula": "Zn3OF4", "space_group": "Cc", "property": "band gap", "method": {"name": "HSE06, without phonons or spin–orbit coupling, but for the values that name the coupling", "program": "dft", "known_error": "In our tests on 31 oxides and halides of Zn, Cd, Ga, In, Ge, Sn or Sb, HSE06's gap was nearly always narrower than the measured one, by 0.55 eV on average."}, "notes": ["Coordinates of k are in the reciprocal axes of the conventional cell."], "values": {"band_gap_eV": 3.88, "gap_type": "indirect", "valence_top_at": "zone-boundary point k = (1, 0, 0)", "conduction_bottom_at": "Γ", "least_direct_gap_eV": 3.92, "least_direct_gap_at": "Γ", "band_gap_with_spin_orbit_eV": 3.88}, "structure": {"cell": {"a": 10.22, "b": 5.294, "c": 7.334, "beta": 110.63}, "sites": [["Zn", "4a", 0, 0.0063, 0], ["Zn", "4a", 0.1255, 0.4791, 0.2233], ["Zn", "4a", 0.3392, 0.0053, 0.2684], ["O", "4a", 0.1678, 0.16, 0.1479], ["F", "4a", 0.0631, 0.3505, 0.4464], ["F", "4a", 0.3124, 0.3556, 0.8497], ["F", "4a", 0.3908, 0.1663, 0.5466], ["F", "4a", 0.489, 0.2716, 0.2438]], "relaxed_in": "r²SCAN", "starting_structure": "a calculated one from the Alexandria database"}, "ground_state": {"method": "r²SCAN", "program": "dft", "energy_above_hull_meV_per_atom": 95, "band_gap_eV": 2.55, "magnetic_order": "none"}, "notes_on_the_results": {"notes": ["Spin–orbit coupling doesn't change the gap in r²SCAN on this structure, and so is taken not to change HSE06's."]}, "run_times": {"this_property": ["HSE06 single point with band energies (16 atoms, 75 k-points, bands at 5 k-points): 30 s on 16 vCPUs (AMD EPYC).", "r²SCAN+SOC single point with band energies (16 atoms, 72 k-points, with a search for the band edges over many further k-points): 36 s on 16 vCPUs (AMD EPYC).", "Together these used 18 vCPU-minutes.", "Of these, the runs added for a study of the band edges with spin–orbit coupling (methods run: r²SCAN+SOC) used 9.6 vCPU-minutes.", "A calculation may also rest on runs that weren't added for it."]}}